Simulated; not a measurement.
{"formula": "C6H4AgNO2", "space_group": "P2_1/c", "property": "electric field gradients and quadrupole couplings", "method": {"name": "r²SCAN+rVV10", "program": "dft", "known_error": "In our tests on 74 crystals, 83 quadrupole couplings of various elements lay typically 10% from the measured ones, and within 25% four times in five, though small ones can be far off."}, "notes": ["The gradients are for atoms at rest. Vzz is the tensor's principal value of largest size. A coupling is the size of eQVzz/h, for the isotope's tabulated quadrupole moment Q (Stone, IAEA, INDC(NDS)-0833, 2021). A site's number counts its element's sites in the structure's order.", "Our tests had no ²H, and no ¹⁴N in a molecule. Where water or a CH₃, NH₃ or NH₄ group turns, a measured coupling is an average, and can be far smaller.", "The remaining notes are on the crystal's structure and ground state.", "r²SCAN+rVV10 puts Cu's and Ag's filled d levels too high, so such a compound's gap is typically 0.6 to 1.1 eV too narrow, and can close."], "caution": "Some of these results are doubtful; see the notes after them.", "structure": {"cell": {"a": 3.553, "b": 10.908, "c": 14.202, "beta": 91.43}, "sites": [["Ag", "4e", 0.1522, 0.016, 0.4007], ["C", "4e", 0.1415, 0.5263, 0.3104], ["C", "4e", 0.2732, 0.6977, 0.2219], ["C", "4e", 0.2815, 0.5809, 0.3919], ["C", "4e", 0.4204, 0.2373, 0.5255], ["C", "4e", 0.4118, 0.7412, 0.8008], ["C", "4e", 0.4182, 0.7001, 0.3878], ["O", "4e", 0.2775, 0.2002, 0.9616], ["O", "4e", 0.4367, 0.1195, 0.5264], ["N", "4e", 0.1367, 0.5829, 0.2264], ["H", "4e", 0.0304, 0.0662, 0.8126], ["H", "4e", 0.2691, 0.7402, 0.1529], ["H", "4e", 0.2786, 0.5306, 0.4574], ["H", "4e", 0.4793, 0.1488, 0.7057]], "relaxed_in": "r²SCAN+rVV10", "starting_structure": "a measured one from the Crystallography Open Database"}, "values": {"sites": {"Ag": {"Vzz_1e21_V_per_m2": -15.7, "asymmetry": 0.84}, "C1": {"Vzz_1e21_V_per_m2": 2.86, "asymmetry": 0.88}, "C2": {"Vzz_1e21_V_per_m2": 3.14, "asymmetry": 0.92}, "C3": {"Vzz_1e21_V_per_m2": 3.38, "asymmetry": 0.12}, "C4": {"Vzz_1e21_V_per_m2": 3.41, "asymmetry": 0.38}, "C5": {"Vzz_1e21_V_per_m2": 2.98, "asymmetry": 0.09}, "C6": {"Vzz_1e21_V_per_m2": 3.58, "asymmetry": 0.23}, "O1": {"Vzz_1e21_V_per_m2": -14.0, "asymmetry": 0.18, "isotope": "17O", "quadrupole_coupling_size_MHz": 8.68, "highest_NQR_line_MHz": 2.59}, "O2": {"Vzz_1e21_V_per_m2": -10.5, "asymmetry": 0.96, "isotope": "17O", "quadrupole_coupling_size_MHz": 6.48, "highest_NQR_line_MHz": 1.72}, "N": {"Vzz_1e21_V_per_m2": -6.42, "asymmetry": 0.24, "Vzz_axis": "at 59° to its shortest bond (to C)", "isotope": "14N", "quadrupole_coupling_size_MHz": 3.17, "highest_NQR_line_MHz": 2.57}, "H1": {"Vzz_1e21_V_per_m2": 2.82, "asymmetry": 0.06, "isotope": "2H", "quadrupole_coupling_size_MHz": 0.195, "highest_NQR_line_MHz": 0.149}, "H2": {"Vzz_1e21_V_per_m2": 2.71, "asymmetry": 0.1, "isotope": "2H", "quadrupole_coupling_size_MHz": 0.187, "highest_NQR_line_MHz": 0.145}, "H3": {"Vzz_1e21_V_per_m2": 2.88, "asymmetry": 0.03, "isotope": "2H", "quadrupole_coupling_size_MHz": 0.199, "highest_NQR_line_MHz": 0.151}, "H4": {"Vzz_1e21_V_per_m2": 2.85, "asymmetry": 0.04, "isotope": "2H", "quadrupole_coupling_size_MHz": 0.197, "highest_NQR_line_MHz": 0.15}}}, "ground_state": {"method": "r²SCAN+rVV10", "program": "dft", "energy_above_hull_meV_per_atom": 268, "magnetic_order": "none"}, "notes_on_the_results": {"notes": ["By Löwdin's projections, N's p orbital along the axis of Vzz holds 1.55 electrons, and the two across it 1.20 each on average. These counts move charge from anions to cations, so they compare only between sites with like neighbours, and to about 0.03 electron. In our tests such counts followed large changes of a gradient, but not always those of about 10%.", "Where the asymmetry is near 1, Vzz's sign and axis say little."]}, "run_times": {"this_property": ["r²SCAN+rVV10 single point with electric field gradients (56 atoms, 72 k-points): 24 s on 16 vCPUs (AMD EPYC).", "r²SCAN+rVV10 single point (56 atoms, 72 k-points): 29 s on 16 vCPUs (AMD EPYC).", "Together these used 14 vCPU-minutes."]}}